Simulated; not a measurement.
{"formula": "Ca2AuZn6", "space_group": "P-3m1", "property": "optical response and colour of a metal", "method": {"name": "r²SCAN", "program": "dft", "known_error": "In our tests on 21 metals, its reflectance near 633 nm missed the measured one by 4 percentage points in the median, but by 19 to 28 in copper, TiN and AuAl₂, and in an earlier test by 38 in VN."}, "notes": ["The spectrum is that of independent particles, without local fields or spin–orbit coupling. The free electrons' damping isn't calculated, but taken as 0.1 eV. The transitions between bands are smeared by 0.1 eV, and their lifetimes, which would smooth peaks and dips, are left out.", "A reflectance is a flat surface's at normal incidence, and the colour is that of its mirror reflection in daylight. They and ε are means over polarisations. The film is free-standing and has that mean ε, and the sunlight is AM1.5G. The sphere is far smaller than the wavelength, and a value for a range is a mean over photon energy.", "The lowest plasmon is taken as the first energy at which ε₁ rises through zero with an ε₂ under 2, or under 5 if that zero is sharp. The strongest peak of energy loss can lie far higher. Over 8 eV ε₁ often grazes zero, so the plasmon can be many eV wide, and another zero could have counted. Its energy hasn't been tested against measurement."], "structure": {"cell": {"a": 5.627, "c": 6.032}, "sites": [["Ca", "2d", "1/3", "2/3", 0.1366], ["Au", "1a", 0, 0, 0], ["Zn", "6i", 0.1766, 0.8234, 0.658]], "relaxed_in": "r²SCAN", "starting_structure": "a calculated one from the Alexandria database"}, "values": {"unscreened_plasma_energy_of_free_electrons_eV": 5.35, "least_unscreened_plasma_energy_over_polarisations_eV": 4.93, "polarisation_of_plasmon_and_onset": "across c", "lowest_plasmon_eV": 11.37, "interband_onset_eV": null, "reflectance_percent": {"450 nm": 71, "550 nm": 76, "633 nm": 78, "650 nm": 78}, "permittivity_at_633_nm": {"ε1": -21, "ε2": 16}, "interband_ε2": {"0.5 eV": 127, "0.75 eV": 66, "1 eV": 43, "1.25 eV": 35, "1.5 eV": 32, "2 eV": 15, "3 eV": 6.8, "5 eV": 4.4}, "plasmonic_quality_−ε1/ε2_at_633_nm": 1.3, "colour_CIELAB": {"L*": 90, "a*": 0, "b*": 4, "C*": 4}, "sunlight_absorbed_by_an_opaque_piece_percent": 23, "daylight_through_a_10_nm_film_percent": 26, "width_of_hyperbolic_range_eV": 0.0, "absorption_of_a_small_sphere_in_water_um2_per_um3": {"400 to 700 nm": 17, "700 to 1350 nm": 2.9}, "mean_interband_ε2_from_800_to_2500_nm": 54}, "ground_state": {"method": "r²SCAN", "program": "dft", "energy_above_hull_meV_per_atom": 57, "magnetic_order": "none"}, "notes_on_the_results": {"notes": ["The free electrons' plasma energy is 5.35 eV (5.5 across c and 4.9 along c). The plasmon is given for light polarised across c, where the crystal conducts best. With the transitions between bands, the lowest plasmon lies at 11.37 eV, where that polarisation's ε₁ rises through zero and ε₂, with the free electrons' part, is 0.80.", "For light polarised across c, the ε₂ of the transitions between bands is already over 1 at 0.3 eV, the lowest energy that is looked at, so no onset is given. A clear window, in which it stays under 1 just above the plasmon, is looked for only where the plasmon lies under 5 eV.", "At 633 nm, by axis, ε is −18 + 18i across c and −26 + 13i along c. Depending on the polarisation, it reflects 75% across c and 85% along c, a contrast of 10 points.", "The absorption of a small sphere of it in water has no strong, clear peak between 0.5 and 5 eV, but rises to 103 μm² per μm³ by 5 eV. The sphere's plasmon needs ε₁ near −3.5 and a small ε₂."]}, "run_times": {"this_property": ["r²SCAN single point with independent-particle optics (9 atoms, 448 k-points, 117 bands, k·p interpolation between the k-points): 82 s on 4 vCPUs (AMD EPYC)."]}}